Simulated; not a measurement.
{"formula": "Ag2HgSnSe3S", "space_group": "Cm", "property": "point defect", "of": {"defect": "S vacancy"}, "method": {"name": "r²SCAN+rVV10 supercell at one k-point, searched from several starting structures in PBEsol, corrected for its size, and set against HSE06's band edges", "program": "VASP 6.6.1, with our DFT code for the band edges and the permittivity, and pydefect 0.10.1 for the correction", "known_error": "Seven anion vacancies' levels were 0.6 eV from measured ones on average; formation energies were 0.5 eV off for Schottky and Frenkel pairs, nearly all in halides, and a like calculation of neutral oxygen vacancies was 0.8 eV off."}, "notes": ["The remaining notes are on the crystal's structure and ground state.", "The ground state's two gaps alone don't show whether spin–orbit coupling has inverted the bands.", "r²SCAN+rVV10 puts Cu's and Ag's filled d levels too high, so such a compound's gap is typically 0.6 to 1.1 eV too narrow, and can close."], "caution": "Some of these results are doubtful; see the notes after them.", "values": {"host_band_gap_eV": 0.6, "stable_charges": [2, 0], "further_charges_may_be_stable": true, "transition_levels": [{"charges": "+2/0", "above_valence_band_eV": 0.15, "below_conduction_band_eV": 0.45}], "formation_energy_with_fermi_level_at_valence_band_top_eV": {"+2": 1.02, "0": 1.32}, "formation_energy_with_fermi_level_in_mid_gap_eV": 1.32, "growth_for_these_energies": {"favours_the_defect": "most", "chemical_potentials_from_elements_at_0_K_eV": {"S": -0.31}, "in_equilibrium_with": ["the phases into which the crystal would decompose, in its place", "solid SnS₂ from the Materials Project", "solid SnSe₂ from the Materials Project", "solid Ag₈SnSe₆ from the Materials Project", "solid AgSnSe₂ from the Materials Project"]}, "opposite_growth": {"chemical_potentials_from_elements_at_0_K_eV": {"S": -0.16}, "in_equilibrium_with": ["the phases into which the crystal would decompose, in its place", "solid SnS₂ from the Materials Project", "solid SnSe₂ from the Materials Project", "solid Ag₈SnSe₆ from the Materials Project", "solid AgSe₂ (structure by analogy)"], "adds_to_formation_energy_eV": 0.14}}, "structure": {"cell": {"a": 8.322, "b": 8.426, "c": 7.347, "beta": 124.2}, "sites": [["Ag", "4b", 0, 0.2289, 0], ["Hg", "2a", 0.5324, 0, 0.4838], ["Sn", "2a", 1.0208, 0, 0.4839], ["Se", "2a", 0.6487, 0, 0.2159], ["Se", "4b", 0.1242, 0.2418, 0.7356], ["S", "2a", 0.146, 0, 0.2554]], "relaxed_in": "r²SCAN+rVV10", "starting_structure": "a calculated one from the Open Quantum Materials Database"}, "ground_state": {"method": "r²SCAN+rVV10", "program": "our DFT code", "energy_above_hull_meV_per_atom": 24, "magnetic_order": "none"}, "notes_on_the_results": {"notes": ["Charges from +2 to 0 were calculated, in a supercell of 48 atoms whose images lie 11.2 Å apart. There, at one mean-value k-point, away from Γ, VASP relaxed seven defect structures with PBEsol, and then, with r²SCAN+rVV10, the best at each charge that the defect held. A relaxation stops, often at its first step in the second functional, once it is predicted to gain under 4 meV more in the first or 8 meV in the second, and that gain is counted. One that runs out of steps may have up to 50 meV left. The size correction (after Kumagai and Oba) uses a static permittivity taken as 12.3 to 18.3 by axis. In our DFT code's perturbation theory with r²SCAN a polar vibration is too near zero in frequency to fix the permittivity, and that vibration is taken as real and very soft. That functional gives this crystal a direct gap of only 0.14 eV, so the permittivity is a rough one, from a coarse k-mesh that avoids the points of high symmetry.", "Aligned by the mean electrostatic potential, HSE06's valence-band top lies 0.36 eV below r²SCAN+rVV10's, and its conduction-band bottom 0.13 eV above r²SCAN+rVV10's, whose gap is 0.11 eV with the supercell's settings. These values leave out spin–orbit coupling, which narrows the ground state's gap by 0.03 eV. Unless it is said below, a deep level stays put while those edges move, so its depth changes by that edge's shift.", "The level (+2/0) takes more than one electron at once, and there the charge +1 lies at most 0.15 eV higher (which is what a free hole adds to the charge of 0), so the size of any negative U isn't known.", "At a charge of +2, one Sn atom nearby moves 1.1 Å away from the site, and then has 3 Se at 2.51 Å and 1 Ag at 3.01 Å. At a charge of 0, its nearest Sn (at first 2.42 Å away) moves about 0.6 Å inwards, its 2 nearest Ag (at first 2.48 Å away) move about 0.75 Å outwards, and its nearest Hg (at first 2.66 Å away) moves about 0.65 Å outwards.", "These energies put the crystal 24 meV per atom above its competing phases of other formulas, which is within the functional's error, so it is taken as level with them, which narrows the chemical potentials' range or fixes them.", "No run was made at a negative charge, since the search stops where PBEsol shows no level of the defect's own for more electrons, so such a state isn't ruled out. That near the valence-band top, and at so high a charge, (+2/0) may not lie in the gap at all, given the error of the correction for the cell's size.", "The level (+2/0) lies inside r²SCAN's own valence band, and would leave the gap if it moved with that edge to HSE06's. Only the nearest neighbours are listed, so longer bonds may be left out."]}, "run_times": {"this_property": ["Our DFT code, r²SCAN single point, 2 runs (8 atoms): 13 s (45 k-points) and 33 s (180 k-points) on 4 vCPUs (AMD EPYC).", "Our DFT code, r²SCAN single point with band energies (8 atoms, 120 k-points, bands at 172 k-points): 24 s on 16 vCPUs (AMD EPYC).", "Our DFT code, r²SCAN single point with band energies (8 atoms, 120 k-points, bands at 5 k-points): 25 s on 4 vCPUs (AMD EPYC).", "Our DFT code, HSE06 single point with band energies, 2 runs (8 atoms, 75 k-points): 2.0 min (bands at 1 k-point) and 2.6 min (bands at 5 k-points) on 16 vCPUs.", "Our DFT code, HSE06 single point (8 atoms, 75 k-points): 5.1 min on 16 vCPUs (AMD EPYC 7571).", "Our DFT code, r²SCAN single point with band energies (8 atoms, 100 k-points, bands at 4 k-points): 12 s on 4 vCPUs (Intel Xeon 6975P-C).", "Our DFT code, r²SCAN DFPT permittivity and Born charges with their ground state (8 atoms, 45 k-points): 13 min on 4 vCPUs (Intel Xeon 6975P-C).", "Our DFT code, r²SCAN DFPT Γ-point phonons with their ground state (8 atoms, 45 k-points): 60 min on 4 vCPUs (Intel Xeon).", "pydefect, finite-size charge corrections, 6 runs: 2 s each on 4 vCPUs, summing to 12 s.", "Its runs, timed or not, include those on the perfect crystal, and any on an element, but not those behind its hull of competing phases."]}}